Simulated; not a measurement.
{"formula": "CaLaPtCu", "space_group": "Amm2", "property": "optical response and colour of a metal", "method": {"name": "r²SCAN", "program": "dft", "known_error": "In our tests on 21 metals, its reflectance near 633 nm missed the measured one by 4 percentage points in the median, but by 19 to 28 in copper, TiN and AuAl₂, and in an earlier test by 38 in VN."}, "notes": ["The spectrum is that of independent particles, without local fields or spin–orbit coupling. The free electrons' damping isn't calculated, but taken as 0.1 eV. The transitions between bands are smeared by 0.1 eV, and their lifetimes, which would smooth peaks and dips, are left out.", "A reflectance is a flat surface's at normal incidence, and the colour is that of its mirror reflection in daylight. They and ε are means over polarisations. The film is free-standing and has that mean ε, and the sunlight is AM1.5G. The sphere is far smaller than the wavelength, and a value for a range is a mean over photon energy.", "r²SCAN puts the filled d bands of Cu too high, so any transitions from them begin too low, in a true metal by some tenths of an eV. r²SCAN misplaces the f levels of La, so the transitions from or to them are unreliable.", "The lowest plasmon is taken as the first energy at which ε₁ rises through zero with an ε₂ under 2, or under 5 if that zero is sharp. The strongest peak of energy loss can lie far higher. Over 8 eV ε₁ often grazes zero, so the plasmon can be many eV wide, and another zero could have counted. Its energy hasn't been tested against measurement."], "structure": {"cell": {"a": 4.319, "b": 4.079, "c": 11.018}, "sites": [["Ca", "2a", 0, 0, 0], ["La", "2b", 0.5, 0, 0.2771], ["Pt", "2a", 0, 0, 0.715], ["Cu", "2b", 0.5, 0, 0.5708]], "relaxed_in": "r²SCAN", "starting_structure": "a calculated one from the Alexandria database"}, "values": {"unscreened_plasma_energy_of_free_electrons_eV": 3.71, "least_unscreened_plasma_energy_over_polarisations_eV": 2.67, "polarisation_of_plasmon_and_onset": "along a", "lowest_plasmon_eV": 11.15, "interband_onset_eV": null, "reflectance_percent": {"450 nm": 44, "550 nm": 44, "633 nm": 49, "650 nm": 49}, "permittivity_at_633_nm": {"ε1": -1.8, "ε2": 12}, "interband_ε2": {"0.5 eV": 64, "0.75 eV": 49, "1 eV": 32, "1.25 eV": 22, "1.5 eV": 16, "2 eV": 12, "3 eV": 11, "5 eV": 6.1}, "plasmonic_quality_−ε1/ε2_at_633_nm": 0.14, "colour_CIELAB": {"L*": 73, "a*": 4, "b*": 2, "C*": 4}, "sunlight_absorbed_by_an_opaque_piece_percent": 43, "daylight_through_a_10_nm_film_percent": 38, "width_of_hyperbolic_range_eV": 0.0, "absorption_of_a_small_sphere_in_water_um2_per_um3": {"400 to 700 nm": 22, "700 to 1350 nm": 7.5}, "mean_interband_ε2_from_800_to_2500_nm": 35}, "ground_state": {"method": "r²SCAN", "program": "dft", "energy_above_hull_meV_per_atom": 18, "magnetic_order": "none"}, "notes_on_the_results": {"notes": ["The free electrons' plasma energy is 3.71 eV (4.3 along a, 4.0 along b and 2.7 along c). The plasmon is given for light polarised along a, where the crystal conducts best. With the transitions between bands, the lowest plasmon lies at 11.15 eV, where that polarisation's ε₁ rises through zero and ε₂, with the free electrons' part, is 0.92.", "For light polarised along a, the ε₂ of the transitions between bands is already over 1 at 0.3 eV, the lowest energy that is looked at, so no onset is given. A clear window, in which it stays under 1 just above the plasmon, is looked for only where the plasmon lies under 5 eV.", "At 633 nm, depending on the polarisation, it reflects 53% along a, 46% along b and 47% along c, a contrast of 7 points.", "The absorption of a small sphere of it in water has no strong, clear peak between 0.5 and 5 eV, but rises to 81 μm² per μm³ by 5 eV. The sphere's plasmon needs ε₁ near −3.5 and a small ε₂.", "From 2.26 eV to 3.17 eV, ε₁ is negative for one polarisation and positive for another, and that is the widest of several such stretches. But to count as hyperbolic it has to be larger in size than ε₂ in both, and no such range is 0.05 eV wide. Within that stretch it comes nearest at 2.65 eV, where ε is −4.3 + 12i along a, 3.9 + 11i along b and 1.7 + 9.0i along c."]}, "run_times": {"this_property": ["r²SCAN single point with independent-particle optics (4 atoms, 648 k-points, 324-point k-mesh for the optics, 80 bands, k·p interpolation between the k-points): 62 s on 4 vCPUs (AMD EPYC)."]}}